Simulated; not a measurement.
{"formula": "WTe2", "space_group": "R3m", "property": "lattice thermal conductivity", "of": {"temperature_K": 600}, "method": {"name": "the phonons' Boltzmann equation with three-phonon, four-phonon and isotope scattering, and wave-like tunnelling between branches, on forces from r²SCAN+rVV10", "program": "The DFT code, phono3py 4.13 and FourPhonon 1.3, with our own scripts for the force constants", "known_error": "In our test of r²SCAN+rVV10 near 300 K on 14 crystals of layers or chains, and none of molecules, it was typically a factor of 1.4 from the measured value, and mostly too high."}, "notes": ["The conductivity is a mean over directions, for the perfect lattice as it is at 0 K, whether or not that survives to this temperature.", "The force constants were fitted to the forces in 128 randomly displaced supercells, with Born charges found by perturbation theory with r²SCAN.", "Across weak bonds the value is the least sure: in three layered crystals, other random supercells moved it by 11 to 24%, and the ratio of the best direction to the worst by up to 37%.", "The strongest bonds set the cubic forces' share, which says little of a loosely held atom.", "The carriers' medians are weighted by the heat that each mode carries, and that of the free path needn't be the product of the other two. These medians follow whichever modes still carry the heat, so more scattering can raise them.", "The carriers' speed along a direction is only its part that way, and the figures that name no direction are of the mean.", "Branches are counted from the lowest at each wavevector.", "The phonons' mesh has 4,761 wavevectors, and a listed mode's share of the heat is that of all its equivalent wavevectors together. The modes nearest Γ also stand for the longer waves that the mesh misses, so their shares, and those of the lowest frequencies, depend on the mesh.", "The grains' walls are taken to scatter every phonon. The values by axis within one grain include tunnelling.", "An element's sites are numbered in the order in which the structure lists them.", "Wavevectors q are in the reciprocal axes of the conventional cell.", "The values leave out spin–orbit coupling.", "The remaining notes are on the crystal's structure and ground state.", "Without spin–orbit coupling, a narrow gap in r²SCAN+rVV10 of a compound of Sb, Te, Hg or Tl can be too wide as well as too narrow.", "With spin–orbit coupling a gap in r²SCAN+rVV10 is usually too narrow, so it needn't be nearer the real one than the gap without."], "caution": "The crystal's structure or ground state is in some doubt; see the notes after the results.", "structure": {"cell": {"a": 3.543, "c": 21.452}, "sites": [["W", "3a", 0, 0, 0], ["Te", "3a", 0, 0, 0.2496], ["Te", "3a", 0, 0, 0.4172]], "relaxed_in": "r²SCAN+rVV10", "starting_structure": "a calculated one from the Open Quantum Materials Database"}, "values": {"conductivity_W_per_m_K": 8.9, "conductivity_by_axis_W_per_m_K": {"a": 13, "b": 13, "c": 0.9}, "isotopically_pure_conductivity_W_per_m_K": 9.0, "conductivity_in_100_nm_grains_W_per_m_K": 5.2, "conductivity_by_axis_within_one_100_nm_grain_W_per_m_K": {"a": 7.6, "b": 7.6, "c": 0.44}, "frequency_below_which_heat_is_carried_in_100_nm_grains_cm-1": {"50%": 57, "90%": 93}, "percent_of_heat_by_the_lowest_three_branches_in_100_nm_grains": 94, "lattice_thermal_diffusivity_mm2_per_s": 5.7, "isochoric_heat_capacity_MJ_per_m3_K": 1.58, "heat_carriers": {"median_free_path_nm": 55, "median_speed_km_per_s": 2.1, "median_lifetime_ps": 22, "percent_of_heat_capacity_that_carries_half_the_heat": 2.9}, "heat_carriers_along_the_best_direction": {"median_speed_km_per_s": 1.8, "median_lifetime_ps": 22, "percent_of_heat_capacity_that_carries_half_the_heat": 2.0}, "heat_carriers_along_the_worst_direction": {"median_speed_km_per_s": 0.95, "median_lifetime_ps": 70, "percent_of_heat_capacity_that_carries_half_the_heat": 0.16}, "frequency_below_which_heat_is_carried_cm-1": {"50%": 47, "90%": 87}, "percent_of_heat_by_frequency_cm-1": {"0 to 20": 12, "20 to 30": 13, "30 to 40": 16, "40 to 50": 15, "50 to 60": 12, "60 to 70": 11, "70 to 80": 7, "80 to 90": 5, "90 to 100": 4, "over 100": 5}, "percent_of_heat_by_branch": {"1": 27, "2": 33, "3": 36, "4": 1, "5": 1, "6": 1, "7 to 9": 1}, "modes_that_carry_the_most_heat": [{"branch": 3, "at": "q = (1/23, 0, 0)", "equivalent_wavevectors": 6, "frequency_cm-1": 18, "speed_km_per_s": 3.8, "lifetime_ps": 140, "percent_of_heat": 2.9}, {"branch": 3, "at": "q = (0, 1/23, 1/3)", "equivalent_wavevectors": 6, "frequency_cm-1": 19, "speed_km_per_s": 3.4, "lifetime_ps": 140, "percent_of_heat": 2.3}, {"branch": 3, "at": "q = (1/23, 1/23, 1/3)", "equivalent_wavevectors": 12, "frequency_cm-1": 32, "speed_km_per_s": 3.5, "lifetime_ps": 55, "percent_of_heat": 1.5}, {"branch": 3, "at": "q = (1/23, 0, 1/3)", "equivalent_wavevectors": 6, "frequency_cm-1": 20, "speed_km_per_s": 3.5, "lifetime_ps": 84, "percent_of_heat": 1.4}, {"branch": 2, "at": "q = (1/23, 0, 0)", "equivalent_wavevectors": 6, "frequency_cm-1": 11, "speed_km_per_s": 2.4, "lifetime_ps": 120, "percent_of_heat": 1.0}, {"branch": 3, "at": "q = (2/23, 1/23, 0)", "equivalent_wavevectors": 12, "frequency_cm-1": 46, "speed_km_per_s": 3.3, "lifetime_ps": 46, "percent_of_heat": 1.0}, {"branch": 3, "at": "q = (1/23, 1/23, 0)", "equivalent_wavevectors": 6, "frequency_cm-1": 31, "speed_km_per_s": 3.6, "lifetime_ps": 64, "percent_of_heat": 1.0}, {"branch": 3, "at": "q = (1/23, 2/23, 1/3)", "equivalent_wavevectors": 12, "frequency_cm-1": 46, "speed_km_per_s": 3.2, "lifetime_ps": 45, "percent_of_heat": 0.9}], "heat_capacity_weighted_anharmonic_linewidth_percent_of_frequency": 0.8, "cubic_forces_at_classical_thermal_displacements_percent_of_harmonic": 19, "four_phonon_percent_of_heat_carrying_phonons_scattering": 8, "tunnelling_percent_of_conductivity": 0}, "ground_state": {"method": "r²SCAN+rVV10", "program": "dft", "energy_above_hull_meV_per_atom": 35, "magnetic_order": "none"}, "notes_on_the_results": {"notes": ["The conductivity would be 11% higher without four-phonon scattering, and 13% lower in the relaxation-time approximation.", "Our own correction for the longest sound waves, which phono3py's mesh samples poorly, gives 5% of the conductivity.", "By the fitted force constants, the lowest optical mode at Γ is 124 cm⁻¹, moving the atoms mostly perpendicular to c, with 100% of its kinetic energy on Te (50% on Te2 and 50% on Te1); and the lowest mode of the waves that double the cell, at q = (0, 0, 3/2), is 19 cm⁻¹, moving the atoms mostly perpendicular to c, with 58% of its kinetic energy on Te (29% on Te1 and 29% on Te2) and 42% on W. Under 40 cm⁻¹ the fit can be off by tens of cm⁻¹, and can hide a weak instability. A mode can be low because its atoms are heavy, so these shares needn't show which atom is held most loosely.", "A separate calculation of its harmonic spectrum, by frozen waves, found no imaginary mode at its own wavevectors.", "The remaining notes are on the crystal's structure and ground state.", "The crystal lies 35 meV per atom above another structure of this formula, one from the Materials Project in space group Pmn2_1."]}, "run_times": {"this_property": ["Drawing of randomly displaced supercells: 1 s on 4 vCPUs (AMD EPYC).", "r²SCAN+rVV10 single point, 74 runs: from 12 s (21 atoms, 2×2×2 k-mesh) to 23 s (27 atoms, 9 k-points) on 4 vCPUs (AMD EPYC), summing to 22 min.", "r²SCAN+rVV10 single point, 58 runs: from 6 s (30 atoms, 2×2×2 k-mesh) to 21 s (30 atoms, 3×3×3 k-mesh) on 16 vCPUs (AMD EPYC), summing to 10 min.", "r²SCAN DFPT permittivity and Born charges with their ground state (3 atoms, 338 k-points, further k-points of its own for the field's response): 38 s on 4 vCPUs (AMD EPYC).", "phono3py and FourPhonon, phonon Boltzmann transport with three-phonon scattering and randomly sampled four-phonon processes, after a fit of force constants to given forces (3 atoms, 4,761 three-phonon q-points): 3.4 min on 16 vCPUs (AMD EPYC).", "Together these used 5.2 vCPU-hours."]}}